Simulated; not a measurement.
{"formula": "Ti2TaMo", "space_group": "F-43m", "property": "orbital make-up of the electronic states", "method": {"name": "r²SCAN, with Löwdin's projections of the states", "program": "our DFT code", "known_error": "In our tests on 61 crystals, our DFT code and VASP agreed within 0.05 eV on a centre and 1 point on a share nine times in ten, but another choice of orbitals often changes a share by 10 to 60% of itself, and typically moves a centre by 0.1 eV, or by 0.3 for an early metal's d and 0.7 for a metal's p."}, "notes": ["Our DFT code projects the states on free atoms' orbitals, made orthogonal by Löwdin's method, and our own script averages over energy, so counts and shares are approximate.", "A shell's centre is the mean energy of the middle 80% of its filled states, over all its element's atoms, and its marks are the means around their 10% and 90% points. Its count includes its share of the bonds, so a formally empty shell has one too.", "Energies are from the Fermi level, and states are counted down to −17 eV. A shell may have gaps between its marks, so its centre is a mean and needn't be a level. Weight in a distant band can pull a mark far out, and the centre too.", "Densities of states are of both spins, and are converged to about 5%, except beside narrow peaks and in dips. Those at the Fermi level are averaged over about 0.1 eV, so beside a steep edge they take in its tail.", "The rest of the states lies in shells that aren't named, such as most elements' outer s, or in no orbital, as between the atoms. Most metals' empty p shells aren't projected on, so their neighbours' counts and shares take in part of that weight.", "These states are calculated without spin–orbit coupling, which would split Ta 5d.", "The remaining notes are on the crystal's structure and ground state.", "r²SCAN can give a metal moments that are too large, or that the real one lacks, and can choose the wrong order."], "structure": {"cell": {"a": 6.46}, "sites": [["Ti", "4a", 0, 0, 0], ["Ti", "4c", 0.25, 0.25, 0.25], ["Ta", "4b", 0.5, 0.5, 0.5], ["Mo", "4d", 0.75, 0.75, 0.75]], "relaxed_in": "r²SCAN", "starting_structure": "a calculated one from the Open Quantum Materials Database"}, "values": {"filled_shells": {"Ti 3d": {"electrons_per_atom": 2.8, "centre_eV": -1.38, "lower_mark_eV": -3.1, "upper_mark_eV": -0.2}, "Ta 5d": {"electrons_per_atom": 4.1, "centre_eV": -1.74, "lower_mark_eV": -3.2, "upper_mark_eV": -0.4}, "Mo 4d": {"electrons_per_atom": 5.4, "centre_eV": -1.8, "lower_mark_eV": -3.3, "upper_mark_eV": -0.6}}, "states_at_the_fermi_level_per_eV_per_atom": 0.99, "mean_states_per_eV_per_atom_in_ranges_from_the_fermi_level": {"−1.5 to 0 eV": 1.43, "−0.3 to 0 eV": 1.33, "0 to 0.3 eV": 0.95, "0 to 1.5 eV": 0.81}, "shares_at_the_fermi_level_percent": {"Ti 3d": 46, "Mo 4d": 19, "Ta 5d": 18, "the rest": 17}, "states_at_the_fermi_level_per_eV_per_atom_of_its_element": {"Ti 3d": 0.92, "Ta 5d": 0.72, "Mo 4d": 0.73}}, "ground_state": {"method": "r²SCAN", "program": "our DFT code", "energy_above_hull_meV_per_atom": 56, "magnetic_order": "ferromagnetic"}, "notes_on_the_results": {"notes": ["Within 1.5 eV of the Fermi level the density of states, per eV and atom and averaged over about 0.1 eV, is highest (2.00) at −1.40 eV. It stays above half of that from −1.73 to −0.03 eV, which reaches beyond those 1.5 eV. Within 1.5 eV of the Fermi level it is lowest (0.42) at +1.45 eV.", "The remaining notes are on the crystal's structure and ground state.", "Another structure of this formula, one from Alexandria in space group Immm, lies 38 meV per atom below the crystal."]}, "run_times": {"this_property": ["Our DFT code, r²SCAN single point with density of states (4 atoms, 10×10×10 k-mesh, 18×18×18 k-mesh for the density of states, spin-polarised): 58 s on 4 vCPUs (AMD EPYC)."]}}